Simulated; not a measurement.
{"title": "Cl* + H* → HCl(g), at the two atoms of one dimer (Si–Cl and Sn–H) on otherwise H-covered Si(001)-2×1", "sort": "recombinative desorption", "process": "epitaxy on Si from the vapour, or its doping, pretreatment or contamination", "equation": "Cl* + H* → HCl(g)", "surface": "H-covered Si(001)-2×1: rows of dimers, eight to a cell. Each dangling bond bears H, except at the reacting site. The site is the two atoms of one dimer (Si and Sn), of which the first bears Cl and the second H. In the equation, * marks a group on the surface.", "series": [{"series": "recombinative desorption, as the site's atoms change (reaction: Cl* + H* → HCl(g); crystal: Si; face: (001)-2×1; cover of the other sites: H; site: the two atoms of one dimer)", "what_changes": "the site's atoms", "here": "at the two atoms of one dimer (Si–Cl and Sn–H)"}, {"series": "recombinative desorption, as the reaction changes (crystal: Si; face: (001)-2×1; cover of the other sites: H; site: the two atoms of one dimer; site's atoms: Si and Sn)", "what_changes": "the reaction", "here": "Cl* + H* → HCl(g), at the two atoms of one dimer (Si–Cl and Sn–H)"}, {"series": "recombinative desorption, as the cover of the other sites changes (reaction: Cl* + H* → HCl(g); crystal: Si; face: (001)-2×1; at the two atoms of one dimer (Si–Cl and Sn–H))", "what_changes": "the cover of the other sites", "here": "H"}, {"series": "recombinative desorption, as the site changes (reaction: Cl* + H* → HCl(g); crystal: Si; face: (001)-2×1; cover of the other sites: H; site's atoms: Si and Sn)", "what_changes": "the site", "here": "at the two atoms of one dimer (Si–Cl and Sn–H)"}], "method": {"slab": "The slab has 7 atomic layers, and was built at the bulk's r²SCAN+rVV10 lattice constants. Its lowest two layers are held, as is the underside's ending of H. The top's reconstruction and cover were chosen, and weren't tested against others. For this record DFT relaxed all but the 64 held atoms of the slab's 160 (SnSi₁₁₁H₄₇Cl), in a periodic cell of 15.37 by 15.37 Å at 90° (2.36 nm²) that is 25 Å high.", "dft": "Plane-wave PAW DFT in our DFT code, with a cutoff of 510 eV (around which the plane waves fade out), the single k-point (0.25, 0.25), Gaussian smearing of 0.02 eV and a dipole correction. Each gas is one molecule in a box, at the same cutoff. Structures were converged on r²SCAN+rVV10's own forces, to 0.03 eV/Å unless a doubt says otherwise, by our optimiser, in which a learned potential only chooses the next point. Each energy is then a single point with a search for lower electronic states, magnetic ones included. The values in HSE06-D3(BJ), rev-vdW-DF2 and RPBE are such single points on r²SCAN+rVV10's structures, and not those methods' own minima or saddles. RPBE has no dispersion term, so can put a state that dispersion binds, as it does a large adsorbed molecule, far too high.", "search": "Paths were searched with the potential PET-MAD (PET-MAD-S 1.6, learned from r²SCAN without spin), with D3(BJ) added. From 3 choices of reacting atoms it relaxed 95 poses with the bonds half made, tried to climb from 3 of them to saddles, and drove the bonds from 10 other starts, and found 13 paths, repeats included. One of the lowest paths was then tried in DFT. Each saddle has a negative curvature in DFT, and was followed down on both sides. A lower path, or another reaction altogether, may exist.", "clusters": "A value “on a cluster” is the slab's in HSE06-D3(BJ), plus the named method's less HSE06-D3(BJ)'s on H13ClSi8Sn, which is cut from each structure around the reacting atoms, with H on its 12 cut bonds. A gas is its own cluster. Those runs are our DFT code's, all-electron and scalar-relativistic, with the functionals in x2c-TZVPPall with added diffuse functions, and with no counterpoise correction. CCSD(T) is on restricted Hartree–Fock orbitals, with a frozen core and frozen natural orbitals, in x2c-TZVPPall, and MP2 adds the step to x2c-QZVPPall with diffuse functions, without extrapolating. Whatever the cluster leaves out, such as most of a molecule's binding by dispersion, stays the hybrid's. As a test of the cut, the change from r²SCAN+rVV10 to HSE06-D3(BJ) in the barrier differs by 0.00 eV between cluster and slab, or 0% of that value.", "zero_point_terms": "They are harmonic, from the vibrations of 8 atoms at and around the reacting bonds, with all the others held. Each is for r²SCAN+rVV10's own states, and needn't suit a method whose value is between others.", "warnings": "The optimiser's points go through the program's interface for dynamics, which can warn of a trajectory's energy whenever the search jumps to an unrelated structure. A real change of electronic state at a given structure shows against its single point, and is then listed as a doubt."}, "known_errors": ["This sort of step missed our check against measurements. Against 6 measured barriers to the desorption of H₂ from Si, Ge and diamond, and of HCl and HBr from Ge, with zero-point terms added and the lowest of our mechanisms for each, r²SCAN+rVV10 was off by 0.33 eV on average (15% of their mean size), and too high in 4. On the same structures the error was 0.34 eV (15%) in HSE06-D3(BJ), 0.43 eV (19%) in rev-vdW-DF2, 0.49 eV (21%) in RPBE. Of 8 differences over 0.3 eV between those cases, r²SCAN+rVV10 had the right sign in 8, and was off by 0.63 eV (39%) on average. Most of the references rest on desorption peaks with an assumed prefactor, and are uncertain by about 15%. The largest misses, on diamond, are each for one mechanism. ", "In 94 random steps of this kind, a second search with two to four times the tries found a path more than 0.1 eV lower, or one with no barrier, in 6, where barriers averaged 1.0 eV. Six slower ones hadn't ended, and neither search can find a mechanism that wasn't among its routes.", "On our structures, mostly of non-metals, VASP's single points repeated 133 of r²SCAN+rVV10's barriers to 0.008 eV on average (1% of their mean size), and 159 reaction energies to 0.012 eV (1%). A finer k-mesh moved such values by under 0.01 eV on average (under 1%), and by 0.17 eV at most.", "Energies are electronic ones, extrapolated to no smearing, with no zero-point, thermal or entropy terms and no spin–orbit coupling. They hold for this slab and coverage, and the slab's size wasn't varied for this case."], "reacting_bonds": {"site_and_mechanism": "the two groups join and leave", "bonds_to_form": ["Cl160–H159"], "bonds_to_break": ["Sn12–H159"], "bonds_free_to_break_or_stay": ["Si11–Cl160"]}, "outcome": "One saddle was found on the path. The path's largest rise is from the surface before the step to the products apart.", "values": [{"quantity": "barrier", "definition": "The energy of the saddle less that of the surface before the step.", "eV": {"r²SCAN+rVV10": 2.02, "CCSD(T) on a cluster": 2.15, "HSE06-D3(BJ)": 2.02, "rev-vdW-DF2": 1.76, "RPBE": 1.78, "ωB97M-V on a cluster": 2.2}, "agreement": "The slab's 3 methods with dispersion span 0.26 eV, or 13% of r²SCAN+rVV10's value.", "zero_point_term_to_add_eV": {"r²SCAN+rVV10": -0.05}}, {"quantity": "reverse barrier", "definition": "The energy of the saddle less that of the path's end.", "eV": {"r²SCAN+rVV10": 0.02, "CCSD(T) on a cluster": 0.14, "HSE06-D3(BJ)": 0.06, "rev-vdW-DF2": 0.05, "RPBE": 0.09, "ωB97M-V on a cluster": 0.15}, "agreement": "The slab's 3 methods with dispersion span 0.04 eV.", "zero_point_term_to_add_eV": {"r²SCAN+rVV10": -0.04}}, {"quantity": "largest rise", "definition": "Each method's own largest rise from one state to a later one, between the reactants and the products, among the states that it calculated. In r²SCAN+rVV10 it's from the surface before the step to the products apart.", "eV": {"r²SCAN+rVV10": 2.33, "CCSD(T) on a cluster": 2.27, "HSE06-D3(BJ)": 2.29, "rev-vdW-DF2": 2.01, "RPBE": 1.78, "ωB97M-V on a cluster": 2.42}, "agreement": "The slab's 3 methods with dispersion span 0.32 eV, or 14% of r²SCAN+rVV10's value.", "zero_point_term_to_add_eV": {"r²SCAN+rVV10": -0.05}}, {"quantity": "reaction energy", "definition": "The energy of the products apart less that of the surface before the step. It's negative where the step releases energy. The surface after is the lowest of 3 relaxed forms.", "eV": {"r²SCAN+rVV10": 2.33, "CCSD(T) on a cluster": 2.27, "HSE06-D3(BJ)": 2.29, "rev-vdW-DF2": 2.01, "RPBE": 1.67, "ωB97M-V on a cluster": 2.42}, "agreement": "The slab's 3 methods with dispersion agree on the sign, and span 0.32 eV, or 14% of r²SCAN+rVV10's value. RPBE, without dispersion, has the same sign as r²SCAN+rVV10.", "zero_point_term_to_add_eV": {"r²SCAN+rVV10": -0.05}}, {"quantity": "reaction energy before anything leaves", "definition": "The energy of the path's end less that of the surface before the step.", "eV": {"r²SCAN+rVV10": 2.0, "CCSD(T) on a cluster": 2.0, "HSE06-D3(BJ)": 1.95, "rev-vdW-DF2": 1.72, "RPBE": 1.69, "ωB97M-V on a cluster": 2.06}, "agreement": "The slab's 3 methods with dispersion agree on the sign, and span 0.28 eV, or 14% of r²SCAN+rVV10's value. RPBE, without dispersion, has the same sign as r²SCAN+rVV10.", "zero_point_term_to_add_eV": {"r²SCAN+rVV10": -0.01}}, {"quantity": "desorption energy of what leaves", "definition": "The energy of the products apart less that of the path's end. It includes the surface's relaxation afterwards, and no barrier to it was searched for.", "eV": {"r²SCAN+rVV10": 0.32, "CCSD(T) on a cluster": 0.27, "HSE06-D3(BJ)": 0.34, "rev-vdW-DF2": 0.29, "RPBE": -0.02, "ωB97M-V on a cluster": 0.36}, "agreement": "The slab's 3 methods with dispersion agree on the sign, and span 0.05 eV, or 16% of r²SCAN+rVV10's value.", "zero_point_term_to_add_eV": {"r²SCAN+rVV10": -0.04}}], "rate_constants": {"about": "log₁₀ of rates in s⁻¹ over one saddle at one site, by harmonic transition-state theory. Each takes its method's energies, and r²SCAN+rVV10's quantum vibrations of the atoms that the zero-point terms cover, with those under 50 cm⁻¹ raised to that. The spread is that of the methods with dispersion. It isn't the whole error, since tunnelling, other paths, anharmonic motion and the other atoms' entropy are left out. None is given where a barrier is too low for the theory, or from a molecule that the method binds by under 3kT. They haven't been checked against measurements, and aren't rates of growth or etching.", "tables": [{"of": "From the surface before the step over the saddle. The products lie above this saddle, so the whole step can be far slower.", "rates": [{"celsius": 400, "log10_per_second": {"r²SCAN+rVV10": -1.8, "CCSD(T) on a cluster": -2.7, "HSE06-D3(BJ)": -1.7, "rev-vdW-DF2": 0.1, "RPBE": 0.0, "ωB97M-V on a cluster": -3.1}, "spread_in_decades": 3.2}, {"celsius": 600, "log10_per_second": {"r²SCAN+rVV10": 1.6, "CCSD(T) on a cluster": 0.9, "HSE06-D3(BJ)": 1.7, "rev-vdW-DF2": 3.1, "RPBE": 3.0, "ωB97M-V on a cluster": 0.6}, "spread_in_decades": 2.5}, {"celsius": 800, "log10_per_second": {"r²SCAN+rVV10": 3.8, "CCSD(T) on a cluster": 3.2, "HSE06-D3(BJ)": 3.8, "rev-vdW-DF2": 5.0, "RPBE": 4.9, "ωB97M-V on a cluster": 3.0}, "spread_in_decades": 2.0}, {"celsius": 1000, "log10_per_second": {"r²SCAN+rVV10": 5.3, "CCSD(T) on a cluster": 4.8, "HSE06-D3(BJ)": 5.3, "rev-vdW-DF2": 6.3, "RPBE": 6.2, "ωB97M-V on a cluster": 4.6}, "spread_in_decades": 1.7}]}, {"of": "Backwards from the path's end over the saddle. The molecule can desorb instead, so this doesn't rank gases by how readily they react.", "rates": [{"celsius": 400, "log10_per_second": {"r²SCAN+rVV10": null, "CCSD(T) on a cluster": 10.8, "HSE06-D3(BJ)": null, "rev-vdW-DF2": null, "RPBE": null, "ωB97M-V on a cluster": 10.8}}, {"celsius": 600, "log10_per_second": {"r²SCAN+rVV10": null, "CCSD(T) on a cluster": 11.0, "HSE06-D3(BJ)": null, "rev-vdW-DF2": null, "RPBE": null, "ωB97M-V on a cluster": 11.0}}, {"celsius": 800, "log10_per_second": {"r²SCAN+rVV10": null, "CCSD(T) on a cluster": null, "HSE06-D3(BJ)": null, "rev-vdW-DF2": null, "RPBE": null, "ωB97M-V on a cluster": 11.1}}]}]}, "notes": ["HSE06-D3(BJ)'s values, and those on a cluster that build on them, are less sure, since the program warned of the path's end (dispersion reference change)."], "states": {"about": "All of these are r²SCAN+rVV10's, unless a key names another method. An atom's number is its place in the cell, and a bonded neighbour is any atom within about 1.3 times the sum of the covalent radii, which at a saddle can be a mere contact. Energies count from the surface before the step, with any arriving gas far away. An imaginary wavenumber is from DFT's curvature along a direction that the optimiser's model gave, so its size is a lower limit. Stiff vibrations are the harmonic ones above 1300 cm⁻¹, of the atoms around the reacting bonds alone. Bader's charges are left out where their basins were doubtful, and on a slab with covalent bonds between like atoms, where their signs can mislead. Löwdin's are on another scale, and are too positive by the electrons that their orbitals miss, as their mean shows. A slab's gap and edges are those of the whole thin slab at its k-points, surface states and underside included, so they aren't the material's own. Those points omit Γ, so they can overstate even the slab's gap, and serve only to compare states. Where a molecule has no bound empty level, its LUMO is a state of its box. The dipole is the whole cell's, and is positive where its positive end is on top.", "in_order": [{"state": "the surface before the step", "is": "a minimum", "energy_eV": 0.0, "lengths_Å": {"Cl160–H159": 4.24, "Sn12–H159": 1.71, "Si11–Cl160": 2.09}, "stiff_vibrations_per_cm": [1873], "bonded_neighbours_Å": {"Si11": "Cl160 2.09, Si23 2.35, Si27 2.35, Sn12 2.63", "Sn12": "H159 1.71, Si24 2.57, Si28 2.57, Si11 2.63", "H159": "Sn12 1.71", "Cl160": "Si11 2.09"}, "loewdin_charges_e": {"Si11": 0.33, "Sn12": 0.27, "H159": -0.06, "Cl160": -0.24, "mean of all atoms": 0.04}, "gap_eV": {"r²SCAN+rVV10": 1.98, "HSE06-D3(BJ)": 2.44}, "band_edges_from_the_vacuum_eV": {"r²SCAN+rVV10": {"highest_filled": -5.45, "lowest_empty": -3.47}, "HSE06-D3(BJ)": {"highest_filled": -5.71, "lowest_empty": -3.27}}, "dipole_e_Å": 0.09}, {"state": "the path's start", "is": "a minimum", "energy_eV": 0.0, "lengths_Å": {"Cl160–H159": 4.25, "Sn12–H159": 1.71, "Si11–Cl160": 2.08}}, {"state": "the saddle", "is": "a saddle", "energy_eV": 2.02, "lengths_Å": {"Cl160–H159": 1.39, "Sn12–H159": 2.39, "Si11–Cl160": 2.49}, "angles_deg": {"Sn12–H159–Cl160": 139, "Si11–Cl160–H159": 75}, "imaginary_wavenumber_per_cm": 97, "stiff_vibrations_per_cm": [1622], "bonded_neighbours_Å": {"Si11": "Si23 2.32, Si27 2.32, Cl160 2.49, Sn12 2.66", "Sn12": "Si28 2.63, Si24 2.63, Si11 2.66", "H159": "Cl160 1.39", "Cl160": "H159 1.39, Si11 2.49"}, "loewdin_charges_e": {"Si11": 0.22, "Sn12": -0.08, "H159": 0.21, "Cl160": -0.05, "mean of all atoms": 0.04}, "gap_eV": {"r²SCAN+rVV10": 1.79, "HSE06-D3(BJ)": 2.22}, "dipole_e_Å": 0.29}, {"state": "the path's end", "is": "a minimum", "energy_eV": 2.0, "lengths_Å": {"Cl160–H159": 1.3, "Sn12–H159": 3.12, "Si11–Cl160": 2.72}, "stiff_vibrations_per_cm": [2739], "bonded_neighbours_Å": {"Si11": "Si27 2.33, Si23 2.33, Sn12 2.67, Cl160 2.72", "Sn12": "Si28 2.65, Si24 2.65, Si11 2.67", "H159": "Cl160 1.30", "Cl160": "H159 1.30, Si11 2.72"}, "loewdin_charges_e": {"Si11": 0.2, "Sn12": -0.09, "H159": 0.28, "Cl160": -0.04, "mean of all atoms": 0.04}, "gap_eV": {"r²SCAN+rVV10": 1.55, "HSE06-D3(BJ)": 1.98}, "dipole_e_Å": 0.39}, {"state": "the surface after the step", "is": "a minimum", "bonded_neighbours_Å": {"Si11": "Si27 2.32, Si23 2.32, Sn12 2.64", "Sn12": "Si11 2.64, Si28 2.66, Si24 2.66"}, "loewdin_charges_e": {"Si11": 0.2, "Sn12": 0.0, "mean of all atoms": 0.04}, "gap_eV": {"r²SCAN+rVV10": 1.16, "HSE06-D3(BJ)": 1.57}, "band_edges_from_the_vacuum_eV": {"r²SCAN+rVV10": {"highest_filled": -5.27, "lowest_empty": -4.11}, "HSE06-D3(BJ)": {"highest_filled": -5.46, "lowest_empty": -3.89}}, "dipole_e_Å": 0.16}, {"state": "the leaving gas", "is": "a molecule of HCl", "lengths_Å": {"Cl160–H159": 1.28}, "stiff_vibrations_per_cm": [2972], "bonded_neighbours_Å": {"H159": "Cl160 1.28", "Cl160": "H159 1.28"}, "loewdin_charges_e": {"H159": 0.28, "Cl160": -0.19, "mean of all atoms": 0.05}, "homo_lumo_gap_eV": {"r²SCAN+rVV10": 7.77, "HSE06-D3(BJ)": 8.29}}]}, "structures": {"about": "Positions in Å of the reacting groups and the atoms that hold them, with the vacuum along +z. The slab is periodic in its plane, so two bonded atoms may be printed a cell apart. The minima and saddles are r²SCAN+rVV10's.", "the path's start": "Si11 8.22 7.69 15.01; Sn12 10.84 7.69 15.24; Si23 7.78 5.75 13.76; Si24 11.46 5.68 13.77; Si27 7.78 9.62 13.76; Si28 11.46 9.70 13.77; H159 11.44 7.69 16.85; Cl160 7.20 7.69 16.83", "the saddle": "Si11 8.50 7.69 14.75; Sn12 11.04 7.69 15.53; Si23 7.76 5.72 13.75; Si24 11.46 5.75 13.81; Si27 7.76 9.66 13.75; Si28 11.46 9.62 13.81; H159 9.26 7.68 17.13; Cl160 7.88 7.69 17.16", "the path's end": "Si11 8.57 7.69 14.71; Sn12 11.08 7.69 15.62; Si23 7.77 5.73 13.75; Si24 11.45 5.78 13.82; Si27 7.77 9.65 13.75; Si28 11.45 9.60 13.82; H159 8.64 7.69 17.56; Cl160 7.41 7.69 17.17"}, "run_times": ["relaxations with the learned potential PET-MAD and D3(BJ) (160 atoms): 57 s on 8 vCPUs (AMD EPYC).", "search for the step's paths with the learned potential PET-MAD and D3(BJ) (160 atoms): 3,274 s on 16 vCPUs (AMD EPYC).", "r²SCAN+rVV10 relaxation in our DFT code, with the learned potential PET-MAD choosing the steps, 4 runs (158 to 160 atoms): 52 to 107 s each on 16 vCPUs (AMD EPYC).", "r²SCAN+rVV10 single point in our DFT code, with a search for lower electronic states, 8 runs (158 to 160 atoms): 124 to 843 s each on 16 vCPUs (AMD EPYC, Intel Xeon).", "r²SCAN+rVV10 search for saddles and their ends in our DFT code, with the learned potential PET-MAD choosing the steps (160 atoms): 480 s on 16 vCPUs (AMD EPYC).", "r²SCAN+rVV10 relaxation of a molecule in our DFT code, with the learned potential PET-MAD choosing the steps (2 atoms): 22 s on 8 vCPUs (AMD EPYC).", "r²SCAN+rVV10 single point of a molecule in our DFT code, with a search for lower electronic states (2 atoms): 26 s on 8 vCPUs (AMD EPYC).", "rev-vdW-DF2 single point of a molecule in our DFT code, with a search for lower electronic states (2 atoms): 18 s on 8 vCPUs (AMD EPYC).", "RPBE single point of a molecule in our DFT code, with a search for lower electronic states (2 atoms): 13 s on 8 vCPUs (AMD EPYC).", "HSE06-D3(BJ) single point of a molecule in our DFT code, with a search for lower electronic states (2 atoms): 24 s on 8 vCPUs (AMD EPYC).", "rev-vdW-DF2 single point in our DFT code, with a search for lower electronic states (160 atoms): 101 s on 16 vCPUs (Intel Xeon).", "RPBE single point in our DFT code, with a search for lower electronic states (160 atoms): 88 s on 16 vCPUs (Intel Xeon).", "HSE06-D3(BJ) single point in our DFT code, with a search for lower electronic states (160 atoms): 20 s on one H200.", "rev-vdW-DF2 single points on 3 structures in our DFT code, with a search for lower electronic states (160 atoms): 329 s on 16 vCPUs (AMD EPYC).", "RPBE single points on 3 structures in our DFT code, with a search for lower electronic states (160 atoms): 235 s on 16 vCPUs (AMD EPYC).", "HSE06-D3(BJ) single points on 3 structures in our DFT code, with a search for lower electronic states (160 atoms): 69 s on one H200.", "r²SCAN+rVV10 force constants by finite differences in our DFT code, 4 runs (158 to 160 atoms): 548 to 912 s each on 16 vCPUs (AMD EPYC).", "r²SCAN+rVV10 force constants by finite differences in our DFT code (2 atoms): 36 s on 8 vCPUs (Intel Xeon).", "single points of a molecule or a capped cluster in HSE06-D3(BJ), ωB97M-V, r²SCAN+rVV10, in a triple-zeta basis, in our DFT code, 5 runs (2 to 23 atoms): 4 to 52 s each on 8 vCPUs (Intel Xeon).", "CCSD(T) of a molecule or a capped cluster in a triple-zeta basis, with MP2 in a quadruple-zeta one, in our DFT code, 4 runs (21 to 23 atoms): 96 to 681 s each on 32 vCPUs (AMD EPYC, Intel Xeon).", "CCSD(T) of a molecule or a capped cluster in a triple-zeta basis, with MP2 in a quadruple-zeta one, in our DFT code (2 atoms): 4 s on 8 vCPUs (Intel Xeon)."]}